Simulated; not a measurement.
{"formula": "EuBe2P2", "space_group": "P-3m1", "property": "Mössbauer parameters", "of": {"nucleus": "151Eu"}, "method": {"name": "r²SCAN", "program": "dft", "known_error": "In our tests its isomer shifts missed 26 measured ones by 1.3 mm/s on average, of a range of 14."}, "notes": ["The parameters are for atoms at rest. Velocities are for the γ ray of 21.54 keV. The coupling is eQVzz, for the ground level's tabulated quadrupole moment Q of +903 mb (Stone, IAEA, INDC(NDS)-0833, 2021).", "The isomer shift is against EuF₃, from the density at the nucleus by a straight line that is fitted to the measured shifts of 26 sites. It spreads the shifts of Eu(II) about half as widely again as they are measured. For Eu(III) it has held only in oxides and a fluoride. Beside Cl and Br, r²SCAN left that ion partly divalent, and its shift 4 mm/s too low. We haven't compared this nucleus's calculated couplings with measured ones.", "Spin–orbit coupling is left out, which can move the gradients at and beside Eu. In our tests it moved some heavy elements' by next to nothing, and Bi's in Bi₂Se₃ by over half.", "The gradients are those of the magnetic state, whose order, uneven filling of the orbitals or slight distortion can give a site a gradient or an asymmetry that the structure's symmetry forbids.", "In a metal, Eu that is really trivalent or of intermediate valence can come out too nearly divalent, with a shift that is several mm/s too low.", "The remaining notes are on the crystal's structure and ground state.", "r²SCAN can make the volume of a compound of divalent Eu 5% too small.", "r²SCAN can choose the wrong magnetic order in a metal."], "caution": "The crystal's structure or ground state is in some doubt; see the notes after the results.", "structure": {"cell": {"a": 3.778, "c": 6.729}, "sites": [["Eu", "1a", 0, 0, 0], ["Be", "2d", "1/3", "2/3", 0.3775], ["P", "2d", "1/3", "2/3", 0.7098]], "relaxed_in": "r²SCAN", "starting_structure": "a calculated one, made by putting other elements into a structure from the Materials Project or the Crystallography Open Database and relaxing it with the learned potential PET-OMat"}, "values": {"sites": {"Eu": {"isomer_shift_mm_per_s": -8.3, "quadrupole_coupling_mm_per_s": -7.22, "Vzz_1e21_V_per_m2": -5.74, "asymmetry": 0, "Vzz_axis": "along c"}}}, "ground_state": {"method": "r²SCAN", "program": "dft", "energy_above_hull_meV_per_atom": 0, "magnetic_order": "ferromagnetic"}, "notes_on_the_results": {"notes": ["No hyperfine field is given, since in our tests at Eu and Gd its contact part was 3 to 8 times the whole measured field.", "The remaining notes are on the crystal's structure and ground state.", "r²SCAN puts europium's filled 4f states too high, which often closes a gap, and then makes its magnetic order unreliable. In that functional the crystal's electrons nearly fill whole bands, so the real one may well be a semiconductor."]}, "run_times": {"this_property": ["r²SCAN single point with electric field gradients, 2 runs (5 atoms, spin-polarised): 18 s (2,890 k-points) and 30 s (5,808 k-points) on 16 vCPUs (Intel Xeon)."]}}